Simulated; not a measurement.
{"formula": "La3Sb3N", "space_group": "C2/m", "property": "orbital make-up of the electronic states", "method": {"name": "r²SCAN+rVV10, with Löwdin's projections of the states", "program": "our DFT code", "known_error": "In our tests on 61 crystals, our DFT code and VASP agreed within 0.05 eV on a centre and 1 point on a share nine times in ten, but another choice of orbitals often changes a share by 10 to 60% of itself, and typically moves a centre by 0.1 eV, or by 0.3 for an early metal's d and 0.7 for a metal's p."}, "notes": ["Our DFT code projects the states on free atoms' orbitals, made orthogonal by Löwdin's method, and our own script averages over energy, so counts and shares are approximate.", "A shell's centre is the mean energy of the middle 80% of its filled states, over all its element's atoms, and its marks are the means around their 10% and 90% points. Its count includes its share of the bonds, so a formally empty shell has one too.", "What a shell has below the lowest energy that is counted, as in the 2s bands of N, O and F, is left out, so its count can be short.", "Energies are from the Fermi level, and states are counted down to −12 eV, or −17 for Sb 5s. A shell may have gaps between its marks, so its centre is a mean and needn't be a level. Weight in a distant band can pull a mark far out, and the centre too.", "Densities of states are of both spins, and are converged to about 5%, except beside narrow peaks and in dips. Those at the Fermi level are averaged over about 0.1 eV, so beside a steep edge they take in its tail.", "The rest of the states lies in shells that aren't named, such as most elements' outer s, or in no orbital, as between the atoms. Most metals' empty p shells aren't projected on, so their neighbours' counts and shares take in part of that weight.", "The d shell of La is wide enough to take in part of the neighbours' states, so its weight in the filled states and at the Fermi level can be too high.", "The f shell of La is empty in the free atom, so its count is mixed in from other states, and its weight in the filled states and at the Fermi level depends much on the projection.", "These states are calculated without spin–orbit coupling, which would split Sb 5p."], "values": {"filled_shells": {"La 5d": {"electrons_per_atom": 1.8, "centre_eV": -2.61, "lower_mark_eV": -6.5, "upper_mark_eV": -1.0}, "La 4f": {"electrons_per_atom": 0.2, "centre_eV": -1.95, "lower_mark_eV": -3.7, "upper_mark_eV": -0.6}, "Sb 5s": {"electrons_per_atom": 1.6, "centre_eV": -9.03, "lower_mark_eV": -11.1, "upper_mark_eV": -6.4}, "Sb 5p": {"electrons_per_atom": 3.5, "centre_eV": -2.32, "lower_mark_eV": -4.6, "upper_mark_eV": -0.8}, "N 2p": {"electrons_per_atom": 3.8, "centre_eV": -2.91, "lower_mark_eV": -3.6, "upper_mark_eV": -2.0}}, "states_at_the_fermi_level_per_eV_per_atom": 0.29, "mean_states_per_eV_per_atom_in_ranges_from_the_fermi_level": {"−1.5 to 0 eV": 0.45, "−0.3 to 0 eV": 0.21, "0 to 0.3 eV": 0.32, "0 to 1.5 eV": 0.46}, "shares_at_the_fermi_level_percent": {"Sb 5p": 48, "La 5d": 34, "La 4f": 7, "Sb 5s": 4, "N 2p": 2, "the rest": 6}, "states_at_the_fermi_level_per_eV_per_atom_of_its_element": {"La 5d": 0.23, "La 4f": 0.045, "Sb 5s": 0.025, "Sb 5p": 0.32, "N 2p": 0.035}}, "structure": {"cell": {"a": 8.188, "b": 11.411, "c": 8.93, "beta": 102.59}, "sites": [["La", "4i", 0.1519, 0, 0.3822], ["La", "8j", 0.2245, 0.3334, 0.2391], ["Sb", "4g", 0, 0.125, 0], ["Sb", "4h", 0, 0.3015, 0.5], ["Sb", "4i", 0.3701, 0, 0.0807], ["N", "4i", 0.153, 0, 0.6442]], "relaxed_in": "r²SCAN+rVV10", "starting_structure": "a calculated one from the Alexandria database"}, "ground_state": {"method": "r²SCAN+rVV10", "program": "our DFT code", "energy_above_hull_meV_per_atom": 43, "magnetic_order": "none"}, "notes_on_the_results": {"notes": ["Within 1.5 eV of the Fermi level the density of states, per eV and atom and averaged over about 0.1 eV, is highest (0.78) at −0.95 eV. Within 1.5 eV of the Fermi level it is lowest (0.15) at −0.60 eV."]}, "run_times": {"this_property": ["Our DFT code, r²SCAN+rVV10 single point with density of states (14 atoms, 144 k-points, 800-point k-mesh for the density of states): 76 s on 16 vCPUs (AMD EPYC)."]}}